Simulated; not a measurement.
{"formula": "NaAg2Cd4", "space_group": "I4/mmm", "property": "orbital make-up of the electronic states", "method": {"name": "r²SCAN, with Löwdin's projections of the states", "program": "our DFT code", "known_error": "In our tests on 61 crystals, our DFT code and VASP agreed within 0.05 eV on a centre and 1 point on a share nine times in ten, but another choice of orbitals often changes a share by 10 to 60% of itself, and typically moves a centre by 0.1 eV, or by 0.3 for an early metal's d and 0.7 for a metal's p."}, "notes": ["Our DFT code projects the states on free atoms' orbitals, made orthogonal by Löwdin's method, and our own script averages over energy, so counts and shares are approximate.", "A shell's centre is the mean energy of the middle 80% of its filled states, over all its element's atoms, and its marks are the means around their 10% and 90% points. Its count includes its share of the bonds, so a formally empty shell has one too.", "In our tests against measurement (in arXiv:1505.05245 and arXiv:2007.11150), r²SCAN put the d states of Zn and Cd 1.6 to 3.2 eV too high.", "Energies are from the Fermi level, and states are counted down to −12 eV, or −17 for Cd 4d. A shell may have gaps between its marks, so its centre is a mean and needn't be a level. Weight in a distant band can pull a mark far out, and the centre too.", "Densities of states are of both spins, and are converged to about 5%, except beside narrow peaks and in dips. Those at the Fermi level are averaged over about 0.1 eV, so beside a steep edge they take in its tail."], "caution": "Some of these results are doubtful; see the notes after them.", "values": {"filled_shells": {"Ag 4d": {"electrons_per_atom": 9.9, "centre_eV": -5.02, "lower_mark_eV": -5.8, "upper_mark_eV": -4.1}, "Cd 4d": {"electrons_per_atom": 10.0, "centre_eV": -9.34, "lower_mark_eV": -9.8, "upper_mark_eV": -8.8}}, "states_at_the_fermi_level_per_eV_per_atom": 0.35, "mean_states_per_eV_per_atom_in_ranges_from_the_fermi_level": {"−1.5 to 0 eV": 0.31, "−0.3 to 0 eV": 0.34, "0 to 0.3 eV": 0.36, "0 to 1.5 eV": 0.28}, "shares_at_the_fermi_level_percent": {"Ag 4d": 3, "Cd 4d": 1, "the rest": 96}, "states_at_the_fermi_level_per_eV_per_atom_of_its_element": {"Ag 4d": 0.035, "Cd 4d": 0.005}}, "structure": {"cell": {"a": 7.261, "c": 5.631}, "sites": [["Na", "2a", 0, 0, 0], ["Ag", "4d", 0, 0.5, 0.25], ["Cd", "8h", 0.3007, 0.3007, 0]], "relaxed_in": "r²SCAN", "starting_structure": "a calculated one from the Alexandria database"}, "ground_state": {"method": "r²SCAN", "program": "our DFT code", "energy_above_hull_meV_per_atom": 24, "magnetic_order": "none"}, "notes_on_the_results": {"notes": ["Within 1.5 eV of the Fermi level the density of states, per eV and atom and averaged over about 0.1 eV, is highest (0.36) at +0.20 eV. Within 1.5 eV of the Fermi level it is lowest (0.18) at +1.40 eV.", "The rest of the states lies in shells that aren't named, such as most elements' outer s, or in no orbital, as between the atoms. At the Fermi level it is so large that the named shells are a poor description. Most metals' empty p shells aren't projected on, so their neighbours' counts and shares take in part of that weight."]}, "run_times": {"this_property": ["Our DFT code, r²SCAN single point with density of states (7 atoms, 8×8×8 k-mesh, 15×15×15 k-mesh for the density of states): 20 s on 16 vCPUs (Intel Xeon)."]}}